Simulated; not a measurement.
{"layers_of": "Al(CH3)", "formula": "AlCH3", "series": "Only the coverage changes.", "face": "γ-TiAl(110)", "about": "Part of a network of reactions for the thermal atomic layer deposition of TiAl on itself. The slab was cut from the crystal at rev-vdW-DF2's lattice (a = 2.808, c = 4.064 Å), and is 8.4 Å thick, with its lowest 57% of atoms held and Al outermost. Its indices are those of the usual four-atom cell, whose a is √2 times that one. In rev-vdW-DF2 it had the lowest surface energy, by only 1 to 3%, of 8 endings of 5 low-index faces that aren't polar, each in its smallest cell, at chemical potentials midway between those of the film's equilibria with its two neighbouring solids. In rev-vdW-DF2's tests of this slab with Cl, CO and an adatom, a finer k-mesh than the energies' moved an energy of adsorption by up to 0.02 eV (1.3%), a wider cell (where the site was the same) by 0.02 eV (1.4%), and more held layers by 0.09 eV (6.0%), where the percentages are of those energies' mean size. The film is taken to be this form of the crystal, though it may grow in another, or be amorphous. The clean slab has no moment in rev-vdW-DF2, but r²SCAN+rVV10 has a magnetic state that is 5 meV an atom lower, which isn't used.", "method": "Plane-wave PAW DFT in our DFT code. rev-vdW-DF2 made the structures and vibrations, from starts that learned potentials proposed, and r²SCAN+rVV10, optB88-vdW and RPBE are single points on those structures. optB88-vdW is close kin to rev-vdW-DF2, so their agreement shows little. RPBE has no dispersion, so it binds large fragments too weakly, to the slab and to each other. A star marks what is adsorbed. Energies are electronic, with no zero-point energy unless they say so. PET-MAD ran with D3 dispersion. The slab is Al48Ti36, with its lowest 48 atoms held, in a cell of 1.37 nm² by 27.5 Å, with a dipole correction. Its k-mesh is 2×2 shifted for structures and 3×3 for energies, which are extrapolated from a Gaussian smearing of 0.2 eV. Each energy had a search for lower electronic states. rev-vdW-DF2's also tested for a magnet, and the other methods have spin only where it found one. Each layer is the lowest that was found with every copy whole and touching the slab, and with no atom of the slab over about 1.8 Å from its site. It has to repeat with the cell, so an order that doesn't fit is missed. Copies may not come within bonding distance, of about 1.25 single bonds, except by metal, Si or B atoms, or as bare P. Nothing here tests a layer against breaking up, or against a compound of the film.", "known_errors": ["Against 9 binding energies of H, O and small molecules on Ru, Rh and Ir, derived from measurements, the mean absolute error was 0.33 eV (29% of the mean size) in rev-vdW-DF2, 0.49 (43%) in r²SCAN+rVV10, 0.33 (29%) in optB88-vdW and 0.29 (25%) in RPBE. In rev-vdW-DF2, all of them were too strong. RPBE's error is mostly that of NH₃ and two alkanes, which it binds too weakly or not at all. In rev-vdW-DF2, 7 differences between them of over 0.2 eV (0.61 on average) were 25% off, and 100% had the right sign. So rev-vdW-DF2 missed our pass mark (0.2 eV and 25%, with differences under 50% off and 85% right in sign). Trends between faces are barely tested. No measured case had a halogen, a precursor or a large ligand, or was on Mo or a compound.", "Against the 7 densest layers seen in vacuum on Ru and Rh, the mean absolute error was 0.10 of a layer (17% of the mean size) in rev-vdW-DF2, 0.14 (23%) in r²SCAN+rVV10, 0.10 (17%) in optB88-vdW and 0.08 (14%) in RPBE. Ours end where one more molecule binds by under 30 kT, partly at assumed temperatures, and Cl's and Br's were 56% and 31% too dense in rev-vdW-DF2, though slow sticking may limit the measured ones. Against 2 measured falls of binding with coverage on Ru, the mean absolute error was 0.18 eV (41% of the mean size) in rev-vdW-DF2, 0.15 (34%) in r²SCAN+rVV10, 0.18 (40%) in optB88-vdW and 0.07 (16%) in RPBE. So rev-vdW-DF2 met our pass mark (20% in the layers, and 0.2 eV and 50% in the falls). No measured case was of a large ligand, or on Mo or a compound.", "For 42 random fragments and faces, a search twice as long from another seed differed by 0.010 eV a copy on average over 216 counts (4% of their mean change with coverage), and 0.24 at worst, where no atom of the slab had moved by over 0.8 Å. Where one had, it was 0.037 eV a copy on average over 69 counts (11% of their mean change with coverage), and 0.23 at worst.", "In 54 random cases with no spin in the narrower cells, VASP's r²SCAN+rVV10 gave the changes in a copy's mean energy with coverage within 0.011 eV of this program's on average (2.4% of their mean size), and 0.05 eV at worst."], "search": "At each count the learned potential PET-MAD began 64 to 112 relaxations, of ordered and random arrangements and of changes to the lowest. Another learned potential also ranked the lowest, with short anneals. DFT relaxed up to 4 of each count, and a lower one may exist.", "reaction": "Al(solid) + CH4(g) → Al(CH3)* + 0.5 H2(g)", "how_to_read": "A further copy's energy is the mean for those added since the row before. Structures have z from the clean slab's highest atom, and leave out H. Distances between copies leave out H. Only the last listed copy vibrates, with everything else still, and it needn't be a typical one.", "clean_face_in_rev-vdW-DF2": {"sides_Å": [[12.19, 0.0], [-4.06, 11.23]], "repeats_of_its_smallest_cell": 12, "work_function_eV": 4.29, "highest_atoms_Å": "Ti 6.10 0.00 -1.32; Ti 2.03 0.00 -1.32; Ti 10.16 0.00 -1.32; Ti 6.09 2.81 -1.32; Ti 2.03 2.81 -1.32; Ti 10.16 2.81 -1.32; Ti 6.09 5.62 -1.32; Ti 2.03 5.62 -1.32; Ti -2.03 5.62 -1.32; Ti 6.09 8.43 -1.32; Ti 2.03 8.43 -1.32; Ti -2.03 8.42 -1.32; Al 8.13 1.40 0.00; Al 4.06 1.40 0.00; Al 0.00 1.40 0.00; Al 8.13 4.21 0.00; Al 4.06 4.21 0.00; Al 0.00 4.21 0.00; Al 8.13 7.02 0.00; Al 4.06 7.02 0.00; Al 0.00 7.02 0.00; Al 8.13 9.83 0.00; Al 4.06 9.83 0.00; Al 0.00 9.83 0.00"}, "layers": [{"copies": 1, "per_nm²": 0.7, "each_further_copy_eV": {"rev-vdW-DF2": -0.28, "r²SCAN+rVV10": -0.33, "optB88-vdW": -0.35, "RPBE": -0.04, "range": "0.31 eV, 124% of their mean size (0.07 eV without RPBE)", "signs": "agree"}, "in_rev-vdW-DF2": {"copies_by_their_bonds": {"Al to 4 Al and 1 Ti": 1}, "bonds_to_the_slab_Å": {"Al–Al": "2.84", "Al–Ti": "2.58"}, "mean_bader_charge_e": -0.11, "work_function_eV": 4.21, "largest_move_of_a_slab_atom_Å": 0.12, "the_last_copy's_wavenumbers_cm-1": "10 58 81 117 189 214 620 635 642 1167 1395 1398 2936 3012 3016", "structure_Å": "Al 6.10 2.81 1.21; C 6.09 2.82 3.18"}}, {"copies": 6, "per_nm²": 4.4, "each_further_copy_eV": {"rev-vdW-DF2": -0.23, "r²SCAN+rVV10": -0.27, "optB88-vdW": -0.31, "RPBE": 0.1, "range": "0.41 eV, 180% of their mean size (0.08 eV without RPBE)", "signs": "differ, but only by RPBE's"}, "mean_of_all_copies_eV": {"rev-vdW-DF2": -0.24, "r²SCAN+rVV10": -0.28, "optB88-vdW": -0.32, "RPBE": 0.07}, "in_rev-vdW-DF2": {"copies_by_their_bonds": {"Al to 4 Al and 1 Ti": 6}, "bonds_to_the_slab_Å": {"Al–Al": "2.79", "Al–Ti": "2.61"}, "to_the_nearest_other_copy_Å": "4.06", "mean_bader_charge_e": -0.15, "work_function_eV": 4.02, "largest_move_of_a_slab_atom_Å": 0.06, "the_last_copy's_wavenumbers_cm-1": "63 78 115 123 204 210 613 631 641 1162 1394 1399 2932 3005 3020", "structure_Å": "Al 2.04 8.42 1.23; C 2.02 8.42 3.21; Al 6.10 2.80 1.23; C 6.08 2.80 3.21; Al 6.10 8.43 1.23; C 6.08 8.43 3.21; Al 10.16 2.81 1.23; C 10.14 2.81 3.21; Al -2.03 8.42 1.23; C -2.05 8.42 3.21; Al 2.04 2.81 1.23; C 2.02 2.81 3.21"}}, {"copies": 8, "per_nm²": 5.8, "each_further_copy_eV": {"rev-vdW-DF2": 0.34, "r²SCAN+rVV10": 0.42, "optB88-vdW": 0.23, "RPBE": 0.88, "range": "0.65 eV, 139% of their mean size (0.19 eV without RPBE)", "signs": "agree"}, "mean_of_all_copies_eV": {"rev-vdW-DF2": -0.1, "r²SCAN+rVV10": -0.1, "optB88-vdW": -0.18, "RPBE": 0.28}, "in_rev-vdW-DF2": {"copies_by_their_bonds": {"Al to 4 Al and 1 Ti": 4, "Al to 2 Al and 2 Ti": 4}, "bonds_to_the_slab_Å": {"Al–Al": "2.56 to 2.80", "Al–Ti": "2.62 to 2.92"}, "to_the_nearest_other_copy_Å": "2.94 to 3.93", "contacts_of_bonding_length_between_copies": {"Al–Al": 2}, "work_function_eV": 4.14, "largest_move_of_a_slab_atom_Å": 0.2, "the_last_copy_is_bonded": "Al to 2 Al and 2 Ti", "the_last_copy's_wavenumbers_cm-1": "78 91 113 132 200 252 602 632 633 1159 1394 1396 2928 3003 3012", "structure_Å": "Al 2.08 8.36 1.24; C 2.02 8.22 3.21; Al 6.10 4.26 1.29; C 6.12 4.68 3.22; Al 6.04 8.48 1.24; C 6.11 8.61 3.21; Al 10.21 2.75 1.24; C 10.15 2.61 3.21; Al -2.02 9.87 1.29; C -2.00 10.30 3.22; Al 1.98 2.86 1.24; C 2.05 2.99 3.21; Al -2.04 6.93 1.28; C -2.07 6.51 3.22; Al 2.02 12.55 1.28; C 2.00 12.12 3.22"}}, {"copies": 10, "per_nm²": 7.3, "each_further_copy_eV": {"rev-vdW-DF2": 0.41, "r²SCAN+rVV10": 0.38, "optB88-vdW": 0.36, "RPBE": 1.15, "range": "0.79 eV, 137% of their mean size (0.05 eV without RPBE)", "signs": "agree"}, "mean_of_all_copies_eV": {"rev-vdW-DF2": 0.0, "r²SCAN+rVV10": -0.01, "optB88-vdW": -0.07, "RPBE": 0.45}, "in_rev-vdW-DF2": {"copies_by_their_bonds": {"Al to 4 Al and 1 Ti": 5, "Al to 2 Al and 2 Ti": 4, "Al to 3 Al and 1 Ti": 1}, "bonds_to_the_slab_Å": {"Al–Al": "2.56 to 3.13", "Al–Ti": "2.66 to 3.25"}, "to_the_nearest_other_copy_Å": "2.99 to 3.40", "contacts_of_bonding_length_between_copies": {"Al–Al": 4}, "work_function_eV": 4.22, "largest_move_of_a_slab_atom_Å": 0.22, "the_last_copy_is_bonded": "Al to 4 Al and 1 Ti", "the_last_copy's_wavenumbers_cm-1": "117 123 157 196 209 257 601 634 636 1155 1393 1399 2947 3021 3049", "structure_Å": "Al -2.02 11.54 1.25; C -1.81 11.59 3.21; Al 10.14 0.90 1.30; C 9.84 1.25 3.23; Al 10.09 5.01 1.27; C 10.37 4.76 3.21; Al 2.07 7.08 1.35; C 2.39 7.05 3.32; Al 6.21 9.08 1.29; C 6.41 9.17 3.27; Al -2.08 8.15 1.27; C -2.22 8.15 3.25; Al 6.07 2.24 1.20; C 6.32 2.40 3.16; Al 2.07 4.10 1.26; C 1.74 3.74 3.19; Al 1.93 10.14 1.30; C 1.67 10.29 3.27; Al 6.13 5.87 1.25; C 5.88 5.81 3.22"}}, {"copies": 12, "per_nm²": 8.8, "each_further_copy_eV": {"rev-vdW-DF2": 0.64, "r²SCAN+rVV10": 0.65, "optB88-vdW": 0.5, "RPBE": 1.22, "range": "0.72 eV, 96% of their mean size (0.15 eV without RPBE)", "signs": "agree"}, "mean_of_all_copies_eV": {"rev-vdW-DF2": 0.11, "r²SCAN+rVV10": 0.1, "optB88-vdW": 0.02, "RPBE": 0.58}, "in_rev-vdW-DF2": {"copies_by_their_bonds": {"Al to 2 Al": 4, "Al to 2 Al and 2 Ti": 2, "Al to 4 Al and 1 Ti": 2, "Al to 3 Al and 1 Ti": 2, "Al to 4 Al and 2 Ti": 2}, "bonds_to_the_slab_Å": {"Al–Al": "2.56 to 3.13", "Al–Ti": "2.70 to 3.23"}, "to_the_nearest_other_copy_Å": "2.74 to 3.06", "contacts_of_bonding_length_between_copies": {"Al–Al": 14}, "work_function_eV": 4.57, "largest_move_of_a_slab_atom_Å": 0.22, "the_last_copy_is_bonded": "Al to 2 Al", "the_last_copy's_wavenumbers_cm-1": "98 169 183 202 213 227 573 630 640 1153 1398 1406 2941 3010 3049", "structure_Å": "Al 6.14 12.19 1.31; C 6.67 12.35 3.22; Al -2.11 6.16 1.39; C -2.01 5.15 3.10; Al 2.14 -0.56 1.41; C 2.16 0.28 3.21; Al 2.08 6.57 1.31; C 2.60 6.73 3.22; Al 1.96 11.78 1.39; C 2.06 10.76 3.10; Al 6.20 5.05 1.41; C 6.22 5.90 3.21; Al 6.09 9.12 1.23; C 5.32 9.38 3.05; Al 7.51 2.76 2.21; C 7.97 2.77 4.14; Al 8.82 8.44 2.25; C 8.40 8.46 4.21; Al 2.02 3.51 1.23; C 1.25 3.77 3.05; Al -0.62 8.38 2.21; C -0.16 8.39 4.14; Al 4.75 2.82 2.25; C 4.34 2.84 4.21"}}, {"copies": 13, "per_nm²": 9.5, "each_further_copy_eV": {"rev-vdW-DF2": 1.58, "r²SCAN+rVV10": 1.47, "optB88-vdW": 1.66, "RPBE": 2.64, "range": "1.17 eV, 64% of their mean size (0.19 eV without RPBE)", "signs": "agree"}, "mean_of_all_copies_eV": {"rev-vdW-DF2": 0.22, "r²SCAN+rVV10": 0.21, "optB88-vdW": 0.15, "RPBE": 0.74}, "in_rev-vdW-DF2": {"copies_by_their_bonds": {"Al to 2 Al and 2 Ti": 5, "Al to 4 Al and 1 Ti": 3, "Al to 2 Al": 3, "Al to 3 Al and 1 Ti": 1, "Al to 4 Al and 2 Ti": 1}, "bonds_to_the_slab_Å": {"Al–Al": "2.53 to 3.16", "Al–Ti": "2.65 to 3.29"}, "to_the_nearest_other_copy_Å": "2.65 to 3.14", "contacts_of_bonding_length_between_copies": {"Al–Al": 14}, "work_function_eV": 4.39, "largest_move_of_a_slab_atom_Å": 0.25, "the_last_copy_is_bonded": "Al to 4 Al and 2 Ti", "the_last_copy's_wavenumbers_cm-1": "103 182 206 241 273 305 605 617 637 1156 1401 1414 3003 3073 3116", "structure_Å": "Al 6.12 4.35 1.37; C 5.64 4.39 3.33; Al -1.99 6.11 1.50; C -1.91 5.54 3.42; Al 5.99 1.32 1.31; C 5.06 1.05 3.08; Al 6.17 7.25 1.31; C 5.53 7.43 3.17; Al 6.22 10.57 1.32; C 6.12 10.90 3.27; Al -0.57 8.45 2.24; C -0.23 8.56 4.21; Al 7.95 2.74 2.49; C 8.04 2.60 4.48; Al 2.03 9.65 1.33; C 2.89 9.89 3.12; Al 8.75 8.40 2.24; C 8.36 8.31 4.20; Al 10.28 2.57 1.22; C 11.19 2.59 3.00; Al 1.89 6.56 1.35; C 2.12 6.49 3.32; Al -2.10 10.72 1.47; C -2.29 11.27 3.39; Al 1.96 3.38 1.17; C 2.19 3.35 3.13"}}, {"copies": 14, "per_nm²": 10.2, "each_further_copy_eV": {"rev-vdW-DF2": 1.42, "r²SCAN+rVV10": 1.57, "optB88-vdW": 1.34, "RPBE": 2.09, "range": "0.75 eV, 47% of their mean size (0.23 eV without RPBE)", "signs": "agree"}, "mean_of_all_copies_eV": {"rev-vdW-DF2": 0.31, "r²SCAN+rVV10": 0.31, "optB88-vdW": 0.23, "RPBE": 0.83}, "in_rev-vdW-DF2": {"copies_by_their_bonds": {"Al to 2 Al and 2 Ti": 5, "Al to 2 Al": 3, "Al to 2 Al and 1 Ti": 2, "Al to 4 Al and 1 Ti": 2, "Al to 1 Al": 2}, "bonds_to_the_slab_Å": {"Al–Al": "2.53 to 2.98", "Al–Ti": "2.62 to 3.09"}, "to_the_nearest_other_copy_Å": "2.21 to 3.14", "contacts_of_bonding_length_between_copies": {"Al–Al": 21, "Al–C": 1}, "work_function_eV": 4.38, "largest_move_of_a_slab_atom_Å": 0.31, "the_last_copy_is_bonded": "Al to 1 Al", "the_last_copy's_wavenumbers_cm-1": "137 158 189 238 247 272 541 627 634 1160 1411 1419 2962 3025 3060", "structure_Å": "Al 8.41 5.50 2.43; C 8.08 5.26 4.41; Al 10.21 3.68 1.38; C 10.41 2.69 3.24; Al -0.36 8.60 2.39; C 0.09 8.93 4.32; Al 9.11 8.22 2.44; C 8.66 8.52 4.38; Al 1.86 6.63 1.28; C 2.36 6.48 3.20; Al 1.93 2.94 1.25; C 1.72 3.25 3.19; Al 8.27 2.38 2.77; C 7.84 2.00 4.69; Al 6.27 7.30 1.30; C 5.64 7.49 3.17; Al 6.10 4.18 1.38; C 5.18 4.22 3.16; Al 1.98 -0.58 1.48; C 1.95 0.18 3.33; Al 6.19 11.00 1.28; C 6.46 10.78 3.23; Al 6.09 1.36 1.31; C 5.12 1.02 3.03; Al 2.08 9.67 1.30; C 3.04 9.89 3.04; Al -1.09 5.98 2.50; C -0.68 5.68 4.46"}}, {"copies": 15, "per_nm²": 11.0, "each_further_copy_eV": {"rev-vdW-DF2": 2.7, "r²SCAN+rVV10": 2.79, "optB88-vdW": 2.63, "RPBE": 3.19, "range": "0.56 eV, 20% of their mean size (0.16 eV without RPBE)", "signs": "agree"}, "mean_of_all_copies_eV": {"rev-vdW-DF2": 0.47, "r²SCAN+rVV10": 0.47, "optB88-vdW": 0.39, "RPBE": 0.99}, "in_rev-vdW-DF2": {"copies_by_their_bonds": {"Al to 2 Al": 4, "Al to 2 Al and 2 Ti": 3, "Al to 3 Al and 1 Ti": 2, "Al to 1 Al": 2, "Al to 4 Al and 1 Ti": 2, "no bond to the slab": 1, "Al to 2 Al and 1 Ti": 1}, "bonds_to_the_slab_Å": {"Al–Al": "2.50 to 3.12", "Al–Ti": "2.69 to 3.23"}, "to_the_nearest_other_copy_Å": "2.18 to 2.81", "contacts_of_bonding_length_between_copies": {"Al–Al": 26, "Al–C": 4}, "work_function_eV": 4.23, "largest_move_of_a_slab_atom_Å": 0.29, "the_last_copy_is_bonded": "Al to 2 Al and 1 Ti", "the_last_copy's_wavenumbers_cm-1": "194 204 221 256 264 324 422 585 629 1198 1328 1394 2856 2948 3012", "structure_Å": "Al 6.07 11.96 1.38; C 6.19 10.96 3.28; Al -0.69 2.91 2.38; C -0.59 3.10 4.39; Al 2.12 1.86 1.35; C 2.33 2.89 3.02; Al 8.77 2.92 2.31; C 8.31 2.70 4.26; Al 6.23 7.08 1.27; C 5.94 7.62 3.17; Al 4.15 0.48 2.74; C 4.01 0.78 4.70; Al 0.46 8.72 2.24; C -0.18 8.67 4.15; Al 1.91 6.32 1.54; C 1.84 5.91 3.53; Al 6.15 -0.48 1.26; C 6.40 0.57 3.03; Al -1.89 5.02 1.27; C -1.70 6.15 3.03; Al 8.33 5.88 2.74; C 8.13 6.05 4.73; Al 3.18 8.59 2.32; C 3.39 8.84 4.32; Al 6.08 4.28 1.30; C 5.46 4.23 3.20; Al 0.18 0.19 3.05; C 0.57 0.22 5.01; Al 10.20 10.43 1.33; C 8.87 9.35 2.68"}}], "denser_layers": "With 17 copies DFT's relaxations left no such layer: a copy broke up (7 starts). So the last row is where the search ended, and a real layer may saturate before or after it.", "lower_structures": ["In rev-vdW-DF2, with 14 in the cell, a start in which a copy broke up ended 1.81 eV a cell lower, so that layer is at best metastable.", "In rev-vdW-DF2, with 15 in the cell, a start in which a copy broke up ended 2.04 eV a cell lower, so that layer is at best metastable."], "whether_the_methods_agree_on_further_copies": {"margin_eV": 0.05, "on_each_member's_sign": {"agree": 6, "disagree": 1, "too_close_to_tell": 1}, "on_each_pair's_order": {"agree": 25, "disagree": 1, "too_close_to_tell": 2}}, "run_times": ["a search for a fragment's layers with the learned potential PET-MAD (204 atoms): 15,503 s on 16 vCPUs (AMD EPYC).", "anneals by molecular dynamics, and relaxations with a learned potential, and not DFT, 10 runs (89 to 174 atoms): 125 to 145 s each on one shared H100.", "relaxations with a learned potential, and not DFT, 10 runs (89 to 174 atoms): 1 to 8 s each on one shared H100.", "rev-vdW-DF2 relaxation of a slab in our DFT code, 45 runs (84 to 174 atoms): 24 to 2,027 s each on 16 vCPUs (AMD EPYC, Intel Xeon).", "rev-vdW-DF2 single point on a slab in our DFT code, with a search for lower electronic states, 10 runs (84 to 159 atoms): 22 to 698 s each on 16 vCPUs (AMD EPYC).", "r²SCAN+rVV10 single point on a slab in our DFT code, with a search for lower electronic states, 9 runs (84 to 159 atoms): 122 to 406 s each on 16 vCPUs (AMD EPYC).", "optB88-vdW single point on a slab in our DFT code, with a search for lower electronic states, 9 runs (84 to 159 atoms): 37 to 107 s each on 16 vCPUs (AMD EPYC, Intel Xeon).", "RPBE single point on a slab in our DFT code, with a search for lower electronic states, 9 runs (84 to 159 atoms): 27 to 80 s each on 16 vCPUs (AMD EPYC).", "rev-vdW-DF2 force constants of an adsorbate by finite differences in our DFT code, 8 runs (89 to 159 atoms): 504 to 1,025 s each on 16 vCPUs (AMD EPYC)."]}